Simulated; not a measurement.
{"film": "amorphous InGaZnO₄ of low density (4.75 g/cm³)", "defect": "one added H", "method": "Plane-wave PAW DFT in VASP 6.6.1, with the potentials In_d, Ga_d_GW, Zn, O and H, at 450 eV, in a periodic amorphous cell of about 72 metal atoms, made self-consistent at the one k-point (¼, ¼, ¼). Each run begins with a rough one in PBEsol, which in a charged cell gives a BRMIX warning, as it starts from neutral atoms. Every run is a single point at a structure that r²SCAN relaxed in our DFT code, in a cell that a learned potential had quenched. A defect's structure is a minimum from a search about one site. It needn't be the lowest there, nor its charge the stable one. The cell has one defect for about 100 O, and a uniform background cancels any charge. Its O are matched to the perfect film's by the least movement, which also names any vacant site, and a distance from the defect is from the nearest of that site and its H. The O K edge is the absorption of X-rays by one O's 1s electron, in the dipole approximation, as the mean of three polarisations. The cell is made self-consistent, without spin, with a whole 1s electron or half of one taken from that O and from the cell, in the meta-GGA r²SCAN or LAK. With that density held, the empty levels are found at four special k-points. A line's energy is its level, plus the cost in total energy of the whole hole in the same functional, plus one constant for each method, which puts crystalline ZnO's highest peak at 537.6 eV, the median of seven published spectra, which span 1.1 eV. Lines are Gaussians, 1 eV wide at half height, and there are no vibrations or excitations of a second electron. Everything is for 528 to 548 eV. The edge is where the cross-section first reaches 0.25 Mb, the mean energy is weighted by it, and a peak is a maximum that stands out by 3% of the highest. An initial-state shift is the depth of r²SCAN's 1s level with no hole, less the mean in the perfect cell. For that, the levels of the half of the atoms that lie furthest from the defect are aligned with the perfect cell's. The O is the hydroxyl's, or at a vacancy the one within 4 Å whose level the vacancy changes most, up or down. It's compared with the O at the same site of the perfect film. A film's spectrum would be the mean over all its O. The initial-state shifts aren't corrected for the charged defect's periodic images or background. In, Ga and Zn count as bonded to O within 2.65, 2.35 and 2.5 Å, and to H within 2.45, 2.2 and 2.25, and H to O within 1.3.", "film's_making": "The film is modelled by 8 cubic, periodic and stoichiometric cells of 168 atoms, with no surface and no hydrogen of their own. A learned potential cooled each from a melt, at 10 K/ps from 1,900 to 700 K, in a swollen box that it then released, which left it less dense, with wider voids. r²SCAN relaxed the cells to zero pressure, though a cube keeps a shear stress of about 1 GPa, and aged them: it put a vacancy (neutral, and +2) or a proton at each O, or a hydride beside each metal atom, relaxed, undid that and relaxed again, and kept any form that was over 0.04 eV lower with no O–O or metal–metal bond. A wider search can still find lower ones. A sputtered or ALD film isn't made so, and its structure may differ.", "known_errors": "At three sites in r²SCAN with a whole hole, a 3×3×3 mesh in place of the four k-points changed the cross-section by 1% on average, and moved the edge and peaks by at most 0.1 eV, though a faint peak can come or go. No larger cell was tried, and no second code has repeated a spectrum.", "lab_check": "Six measured peaks of crystalline β-Ga₂O₃, In₂O₃ and Mg(OH)₂ were compared with our nearest ones. On the scale that we had fixed beforehand, from the highest peaks of ZnO and MgO, r²SCAN's with a whole hole were 1.0 eV off on average, or 30% of the peaks' spacing, which misses our bar of 15%. That matched different peaks of MgO, so after seeing the spectra we set the scale here on ZnO alone. On it the miss is 0.5 eV (15%) with a whole hole in either functional, which is no fresh test. Half a hole does as well on the oxides, but gives no separate first peak in the hydroxide. The heights weren't checked, and we found no measured spectrum of a film like these or of a defect.", "series": "O K edges: added H atoms in amorphous InGaZnO₄ of low density (4.75 g/cm³)", "cell": {"name": "cell 2, site 127", "atoms_with_no_defect": "In24 Ga24 Zn24 O96", "side_Å": 13.91, "film's_density_g/cm³": 4.75}, "charge": "+1", "hydrogen_is": "a hydroxyl", "atoms_within_4_Å_of_the_defect_or_described_below,_by_their_numbers_in_this_cell,_xyz_in_Å": "H 168: 0.00 0.00 0.00; O 96: -0.38 0.86 0.42; O 127: 0.58 -1.23 -0.52; Ga 46: 0.55 2.07 -0.56; Zn 69: 0.03 0.48 2.30; Zn 65: -0.62 -2.17 0.79; O 145: -0.72 -1.33 2.50; In 16: -0.49 -2.03 -2.27; Ga 36: 2.27 -1.77 -1.16; O 147: 0.71 1.83 -2.44; O 134: 2.03 0.41 2.38; O 100: 2.41 2.09 -0.26; O 74: -1.67 -2.79 -0.68; O 132: 2.81 -0.48 -2.37; O 167: -1.17 -0.51 -3.50; O 106: -0.28 3.66 -0.70; Zn 53: 2.96 -1.37 1.88; Zn 57: 2.88 1.37 -2.01; Zn 66: 3.41 1.34 1.27; O 86: 1.68 -2.74 2.26; Ga 26: -0.25 1.00 -3.85", "about_this_form": ["The film doesn't go back once this defect is undone, so its changes include a lasting rearrangement."], "O": "atom 96", "is": "a hydroxyl's O", "neighbours_(and_how_many_O_each_metal_has)": "Ga at 1.81 Å (4 O), Zn at 1.96 Å (4 O); H at 1.034 Å", "from_the_defect_Å": 1.03, "in_the_perfect_film": "Ga at 1.80 Å (4 O), Zn at 1.91 Å (4 O), In at 2.10 Å (5 O)", "moved_from_there_Å": 0.63, "initial-state_shift_in_r²SCAN_eV": 0.73, "of_which_the_change_from_the_perfect_film_eV": 1.02, "absorption_in_the_perfect_film": {"cross-section_in_Mb_at_every_0.5_eV_from_528_eV": {"r²SCAN, whole hole": "0.00 0.00 0.00 0.00 0.00 0.03 0.08 0.16 0.28 0.45 0.70 0.93 0.93 0.83 0.80 0.89 0.94 0.83 0.69 0.65 0.60 0.57 0.57 0.54 0.53 0.54 0.50 0.45 0.44 0.43 0.40 0.39 0.42 0.44 0.46 0.45 0.41 0.37 0.37 0.38 0.39", "r²SCAN, half a hole": "0.00 0.00 0.00 0.00 0.02 0.05 0.10 0.17 0.26 0.38 0.55 0.71 0.85 0.85 0.88 0.97 1.04 1.00 0.91 0.83 0.81 0.80 0.70 0.65 0.66 0.67 0.62 0.57 0.56 0.53 0.50 0.51 0.52 0.53 0.54 0.51 0.46 0.43 0.43 0.44 0.43", "LAK, whole hole": "0.00 0.00 0.00 0.00 0.01 0.04 0.09 0.17 0.30 0.48 0.72 0.92 0.94 0.88 0.87 0.87 0.84 0.71 0.61 0.59 0.56 0.57 0.55 0.50 0.51 0.52 0.49 0.44 0.42 0.42 0.39 0.40 0.42 0.44 0.44 0.42 0.37 0.35 0.36 0.37 0.38"}, "peaks_in_eV_(and_Mb)": {"r²SCAN, whole hole": "533.7 (0.96), 535.9 (0.94), 545.1 (0.46)", "r²SCAN, half a hole": "536.0 (1.04), 544.9 (0.54)", "LAK, whole hole": "533.8 (0.95), 544.9 (0.44)"}, "edge_eV": {"r²SCAN, whole hole": 531.89, "r²SCAN, half a hole": 531.97, "LAK, whole hole": 531.82}, "mean_energy_eV": {"r²SCAN, whole hole": 538.71, "r²SCAN, half a hole": 539.05, "LAK, whole hole": 538.64}}, "absorption_with_the_defect": {"cross-section_in_Mb_at_every_0.5_eV_from_528_eV": {"r²SCAN, whole hole": "0.00 0.00 0.00 0.00 0.00 0.00 0.00 0.01 0.04 0.12 0.23 0.38 0.52 0.56 0.55 0.63 0.89 0.97 0.92 1.00 0.96 0.88 0.86 0.90 1.07 1.11 0.94 0.83 0.69 0.56 0.53 0.49 0.45 0.41 0.38 0.34 0.32 0.29 0.29 0.32 0.33", "r²SCAN, half a hole": "0.00 0.00 0.00 0.00 0.00 0.00 0.00 0.01 0.04 0.10 0.17 0.25 0.39 0.47 0.47 0.55 0.75 0.79 0.91 1.09 1.00 0.85 0.78 0.80 0.90 0.87 0.84 0.93 1.07 1.16 1.13 1.01 0.82 0.65 0.54 0.45 0.39 0.36 0.38 0.38 0.36", "LAK, whole hole": "0.00 0.00 0.00 0.00 0.00 0.00 0.00 0.01 0.05 0.12 0.22 0.38 0.50 0.54 0.56 0.69 0.93 0.97 0.88 0.92 0.88 0.84 0.85 0.91 1.07 1.09 0.91 0.79 0.68 0.56 0.52 0.48 0.44 0.41 0.37 0.33 0.31 0.29 0.29 0.31 0.32"}, "peaks_in_eV_(and_Mb)": {"r²SCAN, whole hole": "536.3 (0.98), 537.6 (1.01), 540.3 (1.13)", "r²SCAN, half a hole": "537.6 (1.10), 540.1 (0.91), 542.6 (1.16)", "LAK, whole hole": "536.3 (0.99), 537.6 (0.92), 540.3 (1.12)"}, "edge_eV": {"r²SCAN, whole hole": 533.09, "r²SCAN, half a hole": 533.48, "LAK, whole hole": 533.09}, "mean_energy_eV": {"r²SCAN, whole hole": 539.59, "r²SCAN, half a hole": 540.39, "LAK, whole hole": 539.56}}, "change_from_the_perfect_film_eV": {"edge": {"r²SCAN, whole hole": 1.2, "r²SCAN, half a hole": 1.51, "LAK, whole hole": 1.27}, "mean energy": {"r²SCAN, whole hole": 0.88, "r²SCAN, half a hole": 1.34, "LAK, whole hole": 0.93}}, "run_times": ["r²SCAN ground state, with core levels and field gradients, in VASP, 2 runs (168 to 169 atoms): 542 to 996 s each on 16 vCPUs (Intel Xeon).", "r²SCAN single point with a core hole, and its absorption at that density, in VASP, 2 runs (168 to 169 atoms): 2,883 to 3,150 s each on 16 vCPUs (AMD EPYC, Intel Xeon).", "r²SCAN single point with half a core hole, and its absorption at that density, in VASP, 2 runs (168 to 169 atoms): 1,855 to 3,119 s each on 16 vCPUs (AMD EPYC, Intel Xeon).", "LAK single point with a core hole, and its absorption at that density, in VASP, 2 runs (168 to 169 atoms): 2,951 to 4,232 s each on 16 vCPUs (AMD EPYC, Intel Xeon).", "LAK ground state, with core levels and field gradients, in VASP, 2 runs (168 to 169 atoms): 654 to 690 s each on 16 vCPUs (Intel Xeon)."]}